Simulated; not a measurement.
{"formula": "Ba8Mn8O23", "space_group": "Amm2", "property": "band gap", "method": {"name": "HSE06, without phonons or spin–orbit coupling", "program": "dft", "known_error": "In our tests on 44 magnetic insulators of 3d metals, HSE06 missed the measured gap, mostly an edge of absorption, by 0.7 eV on average, and was usually too wide."}, "notes": ["Whether the gap is direct is judged in the zone of the magnetic cell, which is twice as large as the crystal's primitive cell and folds its bands.", "Excitations within a partly filled d shell can absorb light far below this gap.", "The remaining notes are on the crystal's structure and ground state.", "r²SCAN+U can choose the wrong magnetic order, or give one to a crystal that really has none."], "structure": {"cell": {"a": 18.991, "b": 5.679, "c": 9.926}, "sites": [["Ba", "2a", 0, 0, 0], ["Ba", "2b", 0.5, 0, 0.3266], ["Ba", "4c", 0.1242, 0, 0.6662], ["Ba", "4c", 0.246, 0, -0.0015], ["Ba", "4c", 0.3638, 0, 0.6576], ["Mn", "4c", 0.064, 0, 0.3332], ["Mn", "4c", 0.1925, 0, 0.3342], ["Mn", "4c", 0.3237, 0, 0.3291], ["Mn", "4c", 0.4289, 0, -0.0033], ["O", "2a", 0, 0, 0.4815], ["O", "4c", 0.1273, 0, 0.1858], ["O", "4c", 0.255, 0, 0.4811], ["O", "4c", 0.3739, 0, 0.1692], ["O", "4d", 0, 0.2239, 0.2591], ["O", "4e", 0.5, 0.2177, 0.0497], ["O", "8f", 0.1272, 0.2238, 0.4075], ["O", "8f", 0.255, 0.2211, 0.2598], ["O", "8f", 0.3782, 0.249, 0.905]], "relaxed_in": "r²SCAN+U (U = 1.7 eV on Mn)", "starting_structure": "a calculated one from the Materials Project"}, "values": {"band_gap_eV": 3.27, "gap_type": "direct", "least_direct_gap_eV": 3.27, "sizes_of_the_largest_moments_within_atomic_spheres_μB": {"Mn": 3.17}}, "ground_state": {"method": "r²SCAN+U", "program": "dft", "energy_above_hull_meV_per_atom": 0, "band_gap_eV": 2.27, "magnetic_order": "antiferromagnetic"}, "run_times": {"this_property": ["HSE06 single point with band energies (78 atoms, 6 k-points, bands at 3 k-points, spin-polarised): 3.3 min on 32 vCPUs (AMD EPYC)."]}}